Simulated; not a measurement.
{"material": "amorphous Al₀.₆Y₀.₄O₁.₅ on Si", "family": "amorphous insulators on silicon, germanium and other cubic channels", "design": {"channel": "Si", "host": "Al", "guest": "Y", "share": 0.4, "nitrogen": 0}, "what": "one periodic stack of amorphous Al₀.₆Y₀.₄O₁.₅ and Si(001), with two interfaces", "formula": "Al30Y20O91Si88", "method": "A stack is periodic, with two abrupt interfaces on Si(001), and has no native oxide, interlayer, hydrogen or fixed charge. The insulator has just enough extra anions to take the electrons of the faces' cut bonds. The insulator was melted and quenched between the faces by the learned potential PET-MAD, with every mass set to 25 u, under restraints that keep the channel whole, its back bonds free of anions, the anions apart and the film unpolarised. Then r²SCAN relaxed it for up to about eight steps at one k-point, with the channel's inner planes held, and lined up the two sides by the potentials at their atoms. The insulator's edges are medians over 6 cells of the glass alone, which PET-MAD quenched and r²SCAN relaxed. They are from PBE0 with 1/ε∞ of exact exchange, in one snapshot of PET-MAD's zero-point and 300 K vibrations. The channel's edges are HSE06's at r²SCAN's lattice, with the valence edge raised as spin–orbit coupling raises r²SCAN's. The code is our DFT code, but for the channel's lattice and spin–orbit shift and the glass's ε∞, which are VASP's.", "check_against_measurements": {"summary": "This method failed its check, against internal photoemission from one group on 12 channels and photoemission from seven groups on silicon. Between channels, a change in the insulator's conduction edge over the channel's valence edge was 0.68 eV off (root mean square), where 0.5 was allowed and predicting no change gives 0.70. A change of insulator was 0.69 eV off for electrons, against 0.64, and 0.87 for holes, against 0.92. Without silica, both were about twice as far off as predicting no change. Against internal photoemission, the conduction edges of insulators other than silica lay 0.5 eV too low on silicon, on average, and 0.5 eV too high on germanium. Barriers for holes were 0.7 eV too high on average, and Al₂O₃'s and HfO₂'s on silicon 0.9 to 2.3 eV too high. Nine of the alloy channels weren't compared, SiGe among them. The channel's gap, which the barrier for electrons subtracts, is unchecked, as are the density, the permittivity and the bonds.", "properties": {}}, "caveats": ["The potential feels no long-range field, and it sets where the ions near the interface end up, and so the interface's dipole. Melting eight pairs again in r²SCAN moved their mean barriers by up to 0.7 eV, and the standard errors leave that out.", "A stack has a gap if r²SCAN gives it over 0.3 eV at its one k-point. The others are averaged in, and the mean is unsound if they are the majority.", "By our own rule, a cell is partly crystallised if its cations' strongest Bragg peak is over half a perfect crystal's. Glassy ones have 0.15 to 0.4 of it, and some lie between.", "The hybrid's gaps of these glasses can miss those of real films by about 2 eV either way. Silica's is 9.9 eV against a measured 8.9 (Afanas'ev and Stesmans, 2000)."], "why_null": "On silicon, melts by this potential put the conduction edges of Al₂O₃, AlN and ZrO₂ 0.9 to 1.7 eV below those from internal photoemission, so such melts' barriers are left null where the cations are mostly Al or mostly Zr.", "against_photoemission": "This very pair wasn't compared. In the check's Al₂O₃ on Si, the insulator's conduction edge over the channel's valence edge is 1.37 eV below the median of 4 series of measurements (whose values span 0.6 eV), and the barrier for holes is 1.87 eV above the median of 6 series of measurements (whose values span 1.0 eV). This design may miss by another amount.", "this_stack": {"electron_barrier_ev": null, "hole_barrier_ev": null, "r2scan_gap_at_one_k_point_ev": 1.324}, "mean_of_all_stacks": {"electron_barrier_ev": null, "hole_barrier_ev": null, "percent_with_a_gap": 90.0}, "partly_crystallised": false, "strongest_bragg_peak_of_the_cations": 0.172, "mean_atom_of_the_channel_faces": {"bonds_to_insulator_anions": 2.0, "bonds_to_insulator_cations": 0.0, "bonds_along_the_face": 0.0, "share_with_under_four_bonds": 0.0}, "largest_force_left_ev_angstrom": 0.088, "quench_ps": 13.8, "structure_from_learned_potential": {"lattice_angstrom": [[10.88, 0.0, 0.0], [0.0, 10.88, 0.0], [0.0, 0.0, 31.29]], "sites_fractional": [["Si", 0.0287, 0.0121, 0.4366], ["Si", 0.2315, 0.2319, 0.4325], ["Si", 0.0271, 0.5241, 0.4332], ["Si", 0.2321, 0.7336, 0.4383], ["Si", 0.5229, 0.0081, 0.4336], ["Si", 0.7355, 0.2201, 0.434], ["Si", 0.5318, 0.5211, 0.4378], ["Si", 0.7294, 0.7404, 0.4324], ["Si", 0.1324, 0.3816, 0.39], ["Si", 0.3769, 0.1206, 0.393], ["Si", 0.13, 0.8708, 0.3922], ["Si", 0.3782, 0.6235, 0.396], ["Si", 0.6311, 0.3742, 0.3939], ["Si", 0.8781, 0.1138, 0.3918], ["Si", 0.6227, 0.8722, 0.3876], ["Si", 0.8795, 0.6311, 0.3925], ["Si", 0.9995, 0.2511, 0.3489], ["Si", 0.2519, 0.9987, 0.3483], ["Si", 0.0005, 0.7533, 0.3478], ["Si", 0.2569, 0.5046, 0.348], ["Si", 0.501, 0.2515, 0.3496], ["Si", 0.7501, 0.999, 0.3468], ["Si", 0.4937, 0.7471, 0.3479], ["Si", 0.7545, 0.5006, 0.3492], ["Si", 0.125, 0.125, 0.3042], ["Si", 0.375, 0.375, 0.3042], ["Si", 0.125, 0.625, 0.3042], ["Si", 0.375, 0.875, 0.3042], ["Si", 0.625, 0.125, 0.3042], ["Si", 0.875, 0.375, 0.3042], ["Si", 0.625, 0.625, 0.3042], ["Si", 0.875, 0.875, 0.3042], ["Si", 0.0, 0.0, 0.2608], ["Si", 0.25, 0.25, 0.2608], ["Si", 0.0, 0.5, 0.2608], ["Si", 0.25, 0.75, 0.2608], ["Si", 0.5, 0.0, 0.2608], ["Si", 0.75, 0.25, 0.2608], ["Si", 0.5, 0.5, 0.2608], ["Si", 0.75, 0.75, 0.2608], ["Si", 0.125, 0.375, 0.2173], ["Si", 0.375, 0.125, 0.2173], ["Si", 0.125, 0.875, 0.2173], ["Si", 0.375, 0.625, 0.2173], ["Si", 0.625, 0.375, 0.2173], ["Si", 0.875, 0.125, 0.2173], ["Si", 0.625, 0.875, 0.2173], ["Si", 0.875, 0.625, 0.2173], ["Si", 0.0, 0.25, 0.1739], ["Si", 0.25, 0.0, 0.1739], ["Si", 0.0, 0.75, 0.1739], ["Si", 0.25, 0.5, 0.1739], ["Si", 0.5, 0.25, 0.1739], ["Si", 0.75, 0.0, 0.1739], ["Si", 0.5, 0.75, 0.1739], ["Si", 0.75, 0.5, 0.1739], ["Si", 0.125, 0.125, 0.1304], ["Si", 0.375, 0.375, 0.1304], ["Si", 0.125, 0.625, 0.1304], ["Si", 0.375, 0.875, 0.1304], ["Si", 0.625, 0.125, 0.1304], ["Si", 0.875, 0.375, 0.1304], ["Si", 0.625, 0.625, 0.1304], ["Si", 0.875, 0.875, 0.1304], ["Si", 0.0013, 0.0029, 0.0859], ["Si", 0.2447, 0.2564, 0.086], ["Si", 0.0019, 0.4993, 0.0842], ["Si", 0.2512, 0.7502, 0.0848], ["Si", 0.4997, 0.0009, 0.0857], ["Si", 0.7517, 0.2501, 0.0839], ["Si", 0.5035, 0.4961, 0.0872], ["Si", 0.7496, 0.7505, 0.0881], ["Si", 0.1276, 0.3794, 0.0365], ["Si", 0.3719, 0.1315, 0.0442], ["Si", 0.1235, 0.8773, 0.0414], ["Si", 0.3872, 0.6246, 0.0435], ["Si", 0.6238, 0.375, 0.0398], ["Si", 0.8861, 0.1328, 0.0392], ["Si", 0.6286, 0.8737, 0.0435], ["Si", 0.8735, 0.6295, 0.0438], ["Si", 0.0311, 0.2324, 0.988], ["Si", 0.2352, 0.0239, 0.0003], ["Si", 0.9733, 0.7728, 0.9985], ["Si", 0.2816, 0.492, 0.9976], ["Si", 0.4708, 0.2701, 0.9974], ["Si", 0.7732, 0.9831, 0.0027], ["Si", 0.5324, 0.7254, 0.9984], ["Si", 0.737, 0.5213, 0.9997], ["O", 0.3001, 0.8385, 0.8879], ["O", 0.8896, 0.3323, 0.6211], ["Al", 0.4947, 0.5724, 0.7503], ["O", 0.8375, 0.6591, 0.6723], ["O", 0.2234, 0.3891, 0.8975], ["O", 0.6932, 0.2077, 0.5823], ["O", 0.0869, 0.527, 0.7754], ["O", 0.3848, 0.3841, 0.6417], ["Al", 0.232, 0.7811, 0.6504], ["O", 0.7977, 0.0573, 0.6369], ["O", 0.5738, 0.7732, 0.6392], ["Al", 0.495, 0.3071, 0.7842], ["O", 0.3715, 0.3165, 0.8215], ["Al", 0.8769, 0.0377, 0.5852], ["O", 0.485, 0.2535, 0.5281], ["Al", 0.3279, 0.6535, 0.5724], ["Al", 0.403, 0.8894, 0.9261], ["O", 0.4692, 0.9014, 0.813], ["Al", 0.6037, 0.0978, 0.9272], ["O", 0.8934, 0.5675, 0.5936], ["O", 0.9815, 0.7772, 0.8443], ["O", 0.5846, 0.4411, 0.9112], ["O", 0.5494, 0.1838, 0.6586], ["Y", 0.8083, 0.6776, 0.7392], ["O", 0.0892, 0.7199, 0.6687], ["O", 0.6356, 0.6237, 0.9813], ["Al", 0.7077, 0.1556, 0.835], ["Y", 0.9886, 0.2366, 0.4979], ["Y", 0.3564, 0.7324, 0.8336], ["O", 0.56, 0.9992, 0.5899], ["Al", 0.2394, 0.2299, 0.8073], ["O", 0.7025, 0.9848, 0.8266], ["Y", 0.7112, 0.6169, 0.6155], ["Y", 0.0162, 0.5627, 0.5383], ["O", 0.1046, 0.147, 0.4361], ["O", 0.4267, 0.7849, 0.5559], ["O", 0.8708, 0.8791, 0.9859], ["Y", 0.1825, 0.6835, 0.7397], ["O", 0.7174, 0.5529, 0.8598], ["Al", 0.5269, 0.3626, 0.6738], ["Al", 0.3346, 0.1878, 0.5266], ["O", 0.2954, 0.8288, 0.7], ["O", 0.9684, 0.9123, 0.6003], ["O", 0.6243, 0.1178, 0.446], ["O", 0.126, 0.2072, 0.8487], ["O", 0.3759, 0.3795, 0.9777], ["O", 0.5071, 0.017, 0.7327], ["O", 0.222, 0.8905, 0.6104], ["O", 0.2757, 0.2422, 0.5751], ["Al", 0.5865, 0.896, 0.8526], ["O", 0.8358, 0.1835, 0.741], ["O", 0.1279, 0.6283, 0.4527], ["O", 0.313, 0.0993, 0.7839], ["O", 0.6078, 0.6851, 0.7451], ["O", 0.0881, 0.1883, 0.6346], ["O", 0.8085, 0.4565, 0.9611], ["O", 0.3199, 0.6481, 0.6313], ["Al", 0.016, 0.0823, 0.8458], ["O", 0.4776, 0.7742, 0.9538], ["O", 0.7573, 0.8773, 0.7166], ["O", 0.969, 0.1522, 0.5622], ["O", 0.212, 0.5039, 0.701], ["Al", 0.5717, 0.5907, 0.8875], ["Y", 0.2483, 0.085, 0.6198], ["O", 0.0334, 0.9983, 0.8899], ["O", 0.6492, 0.4525, 0.5658], ["O", 0.7573, 0.8196, 0.4741], ["O", 0.8325, 0.5162, 0.7822], ["Y", 0.999, 0.5268, 0.6517], ["O", 0.4967, 0.2036, 0.9497], ["O", 0.0259, 0.7226, 0.9543], ["O", 0.5616, 0.4585, 0.7838], ["O", 0.4776, 0.5174, 0.6975], ["Y", 0.557, 0.8367, 0.7049], ["Y", 0.9944, 0.5811, 0.8348], ["Y", 0.0946, 0.8688, 0.5463], ["Y", 0.1018, 0.8246, 0.9029], ["O", 0.9711, 0.4532, 0.4738], ["O", 0.6706, 0.1925, 0.8885], ["Al", 0.7991, 0.8232, 0.5278], ["Y", 0.8439, 0.0029, 0.7656], ["O", 0.987, 0.3834, 0.7076], ["Y", 0.4251, 0.3411, 0.8972], ["O", 0.6336, 0.6296, 0.4437], ["O", 0.4056, 0.5574, 0.8794], ["O", 0.304, 0.0264, 0.5353], ["O", 0.3599, 0.6307, 0.7699], ["Al", 0.4651, 0.0406, 0.7875], ["O", 0.5258, 0.9777, 0.8995], ["O", 0.7858, 0.9828, 0.5422], ["O", 0.0004, 0.2742, 0.9381], ["O", 0.9438, 0.7528, 0.528], ["O", 0.3775, 0.4941, 0.5627], ["O", 0.018, 0.9936, 0.4875], ["O", 0.4956, 0.4744, 0.4844], ["Al", 0.2874, 0.3896, 0.5958], ["O", 0.1798, 0.6799, 0.5536], ["O", 0.9647, 0.3989, 0.8629], ["O", 0.6884, 0.7613, 0.5643], ["Al", 0.7027, 0.4752, 0.8121], ["Y", 0.1966, 0.9978, 0.736], ["O", 0.6625, 0.4144, 0.6485], ["Al", 0.0816, 0.3157, 0.8911], ["O", 0.1676, 0.6339, 0.8663], ["Al", 0.3393, 0.5218, 0.668], ["O", 0.2565, 0.2532, 0.4832], ["O", 0.1408, 0.4364, 0.6121], ["Al", 0.03, 0.2866, 0.5931], ["O", 0.1368, 0.1262, 0.982], ["Al", 0.1229, 0.4144, 0.7365], ["Al", 0.3781, 0.8943, 0.5141], ["O", 0.7089, 0.0464, 0.9622], ["Al", 0.4537, 0.14, 0.702], ["O", 0.561, 0.1668, 0.8027], ["Al", 0.5605, 0.8375, 0.5877], ["O", 0.0126, 0.0114, 0.7034], ["O", 0.4776, 0.2859, 0.7268], ["O", 0.2048, 0.827, 0.7886], ["O", 0.0389, 0.0053, 0.7947], ["O", 0.7851, 0.2355, 0.4835], ["Al", 0.0496, 0.8453, 0.8013], ["O", 0.9771, 0.7828, 0.7552], ["O", 0.498, 0.9647, 0.4841], ["Y", 0.931, 0.197, 0.6788], ["O", 0.2778, 0.8117, 0.4804], ["Y", 0.6406, 0.1136, 0.5223], ["Y", 0.928, 0.8612, 0.6668], ["Y", 0.9145, 0.3143, 0.7856], ["Al", 0.5129, 0.4185, 0.536], ["O", 0.7328, 0.3216, 0.8221], ["O", 0.5602, 0.7408, 0.8652], ["Al", 0.2537, 0.5492, 0.9022], ["O", 0.3064, 0.9706, 0.9595], ["O", 0.8766, 0.1469, 0.8272], ["O", 0.0465, 0.3626, 0.5438], ["O", 0.2455, 0.5732, 0.9564], ["Y", 0.7778, 0.3736, 0.9018], ["Al", 0.6442, 0.1037, 0.6219], ["O", 0.3074, 0.0982, 0.6857], ["O", 0.143, 0.2786, 0.7651], ["Al", 0.7343, 0.353, 0.6016]]}, "structure_after_r2scan": {"lattice_angstrom": [[10.88, 0.0, 0.0], [0.0, 10.88, 0.0], [0.0, 0.0, 31.29]], "sites_fractional": [["Si", 0.0249, 0.0115, 0.4373], ["Si", 0.2283, 0.231, 0.4331], ["Si", 0.0239, 0.5223, 0.4328], ["Si", 0.2265, 0.7322, 0.4393], ["Si", 0.5195, 0.008, 0.4336], ["Si", 0.7318, 0.2207, 0.4342], ["Si", 0.5299, 0.5213, 0.4382], ["Si", 0.7257, 0.7394, 0.4326], ["Si", 0.1311, 0.3805, 0.3902], ["Si", 0.3734, 0.12, 0.3933], ["Si", 0.1269, 0.8706, 0.3928], ["Si", 0.3757, 0.6235, 0.3971], ["Si", 0.6286, 0.3746, 0.3941], ["Si", 0.8758, 0.114, 0.3926], ["Si", 0.6202, 0.8713, 0.3878], ["Si", 0.877, 0.6307, 0.3929], ["Si", 0.9988, 0.2496, 0.349], ["Si", 0.25, 0.9971, 0.3483], ["Si", 0.9991, 0.7519, 0.3478], ["Si", 0.256, 0.5043, 0.3481], ["Si", 0.5001, 0.2504, 0.3495], ["Si", 0.7487, 0.9984, 0.347], ["Si", 0.4919, 0.7457, 0.3478], ["Si", 0.7531, 0.5001, 0.3491], ["Si", 0.125, 0.125, 0.3042], ["Si", 0.375, 0.375, 0.3042], ["Si", 0.125, 0.625, 0.3042], ["Si", 0.375, 0.875, 0.3042], ["Si", 0.625, 0.125, 0.3042], ["Si", 0.875, 0.375, 0.3042], ["Si", 0.625, 0.625, 0.3042], ["Si", 0.875, 0.875, 0.3042], ["Si", 0.0, 0.0, 0.2608], ["Si", 0.25, 0.25, 0.2608], ["Si", 0.0, 0.5, 0.2608], ["Si", 0.25, 0.75, 0.2608], ["Si", 0.5, 0.0, 0.2608], ["Si", 0.75, 0.25, 0.2608], ["Si", 0.5, 0.5, 0.2608], ["Si", 0.75, 0.75, 0.2608], ["Si", 0.125, 0.375, 0.2173], ["Si", 0.375, 0.125, 0.2173], ["Si", 0.125, 0.875, 0.2173], ["Si", 0.375, 0.625, 0.2173], ["Si", 0.625, 0.375, 0.2173], ["Si", 0.875, 0.125, 0.2173], ["Si", 0.625, 0.875, 0.2173], ["Si", 0.875, 0.625, 0.2173], ["Si", 0.0, 0.25, 0.1739], ["Si", 0.25, 0.0, 0.1739], ["Si", 0.0, 0.75, 0.1739], ["Si", 0.25, 0.5, 0.1739], ["Si", 0.5, 0.25, 0.1739], ["Si", 0.75, 0.0, 0.1739], ["Si", 0.5, 0.75, 0.1739], ["Si", 0.75, 0.5, 0.1739], ["Si", 0.125, 0.125, 0.1304], ["Si", 0.375, 0.375, 0.1304], ["Si", 0.125, 0.625, 0.1304], ["Si", 0.375, 0.875, 0.1304], ["Si", 0.625, 0.125, 0.1304], ["Si", 0.875, 0.375, 0.1304], ["Si", 0.625, 0.625, 0.1304], ["Si", 0.875, 0.875, 0.1304], ["Si", 0.0016, 0.0022, 0.0861], ["Si", 0.2447, 0.256, 0.0865], ["Si", 0.0019, 0.4986, 0.0849], ["Si", 0.2512, 0.7493, 0.0854], ["Si", 0.5004, 0.9997, 0.0866], ["Si", 0.7519, 0.2491, 0.0845], ["Si", 0.5031, 0.4954, 0.0874], ["Si", 0.7496, 0.7497, 0.0883], ["Si", 0.1258, 0.3781, 0.0372], ["Si", 0.3719, 0.1287, 0.0458], ["Si", 0.124, 0.8748, 0.0419], ["Si", 0.3847, 0.6233, 0.044], ["Si", 0.6233, 0.3722, 0.0405], ["Si", 0.884, 0.1311, 0.0396], ["Si", 0.6261, 0.8727, 0.044], ["Si", 0.8735, 0.6267, 0.0444], ["Si", 0.031, 0.2285, 0.9902], ["Si", 0.2365, 0.0217, 0.002], ["Si", 0.9722, 0.7717, 0.0003], ["Si", 0.28, 0.4887, 0.9988], ["Si", 0.4694, 0.2668, 0.9992], ["Si", 0.771, 0.9811, 0.0037], ["Si", 0.5306, 0.723, 0.9999], ["Si", 0.7358, 0.5186, 0.0009], ["O", 0.293, 0.8305, 0.8901], ["O", 0.8846, 0.33, 0.6214], ["Al", 0.4884, 0.5689, 0.7502], ["O", 0.8281, 0.6548, 0.6713], ["O", 0.2176, 0.3823, 0.8987], ["O", 0.6882, 0.2055, 0.5824], ["O", 0.0775, 0.5232, 0.7751], ["O", 0.3787, 0.3811, 0.6415], ["Al", 0.2189, 0.7767, 0.6498], ["O", 0.7902, 0.0556, 0.6368], ["O", 0.5671, 0.7697, 0.6393], ["Al", 0.4848, 0.3022, 0.7842], ["O", 0.3627, 0.3086, 0.8223], ["Al", 0.8702, 0.0381, 0.5846], ["O", 0.4805, 0.2526, 0.5301], ["Al", 0.3199, 0.6515, 0.5724], ["Al", 0.3982, 0.8831, 0.9273], ["O", 0.4583, 0.8994, 0.8142], ["Al", 0.5989, 0.0923, 0.9278], ["O", 0.8848, 0.5618, 0.5924], ["O", 0.9703, 0.7702, 0.8445], ["O", 0.5756, 0.439, 0.9126], ["O", 0.5416, 0.1801, 0.6588], ["Y", 0.8029, 0.6709, 0.7385], ["O", 0.077, 0.714, 0.668], ["O", 0.6353, 0.6226, 0.9841], ["Al", 0.699, 0.1503, 0.8348], ["Y", 0.9812, 0.2399, 0.4975], ["Y", 0.3473, 0.729, 0.834], ["O", 0.5509, 0.9965, 0.5908], ["Al", 0.2299, 0.2245, 0.8076], ["O", 0.6937, 0.9799, 0.8264], ["Y", 0.7037, 0.6134, 0.6137], ["Y", 0.008, 0.561, 0.5357], ["O", 0.102, 0.1463, 0.4398], ["O", 0.4186, 0.7836, 0.5566], ["O", 0.8693, 0.8771, 0.9877], ["Y", 0.1754, 0.6793, 0.74], ["O", 0.7068, 0.5465, 0.8599], ["Al", 0.5202, 0.3584, 0.6734], ["Al", 0.3305, 0.1871, 0.5267], ["O", 0.2767, 0.8264, 0.7002], ["O", 0.9598, 0.9114, 0.5997], ["O", 0.6212, 0.1176, 0.4466], ["O", 0.1175, 0.2018, 0.8493], ["O", 0.3738, 0.3752, 0.9798], ["O", 0.496, 0.0113, 0.7325], ["O", 0.2102, 0.8872, 0.6104], ["O", 0.2676, 0.2403, 0.5748], ["Al", 0.578, 0.8917, 0.8528], ["O", 0.8284, 0.1809, 0.7405], ["O", 0.1226, 0.6266, 0.4547], ["O", 0.3025, 0.0938, 0.7837], ["O", 0.603, 0.6805, 0.7457], ["O", 0.0806, 0.1819, 0.6347], ["O", 0.8033, 0.4548, 0.9611], ["O", 0.3109, 0.6452, 0.6316], ["Al", 0.0073, 0.0772, 0.8457], ["O", 0.4738, 0.7693, 0.9553], ["O", 0.751, 0.8717, 0.7165], ["O", 0.9619, 0.1528, 0.562], ["O", 0.2078, 0.5, 0.7021], ["Al", 0.562, 0.5859, 0.8868], ["Y", 0.2421, 0.081, 0.6186], ["O", 0.0256, 0.9918, 0.8895], ["O", 0.641, 0.4512, 0.5668], ["O", 0.7518, 0.8216, 0.474], ["O", 0.8236, 0.5114, 0.7827], ["Y", 0.9888, 0.5218, 0.6503], ["O", 0.496, 0.2005, 0.9516], ["O", 0.0236, 0.7205, 0.956], ["O", 0.5514, 0.4535, 0.7845], ["O", 0.471, 0.5131, 0.6976], ["Y", 0.5546, 0.8326, 0.7049], ["Y", 0.986, 0.5749, 0.835], ["Y", 0.0868, 0.8646, 0.545], ["Y", 0.0924, 0.8174, 0.9027], ["O", 0.9651, 0.4513, 0.4735], ["O", 0.6619, 0.1877, 0.8885], ["Al", 0.7909, 0.8237, 0.5275], ["Y", 0.8392, 0.9996, 0.764], ["O", 0.9795, 0.381, 0.7075], ["Y", 0.4188, 0.335, 0.8991], ["O", 0.6321, 0.6288, 0.4467], ["O", 0.3976, 0.5521, 0.879], ["O", 0.3011, 0.0261, 0.5362], ["O", 0.3547, 0.6299, 0.7698], ["Al", 0.4557, 0.0362, 0.7872], ["O", 0.5203, 0.9718, 0.9004], ["O", 0.7773, 0.9822, 0.5426], ["O", 0.999, 0.2694, 0.9403], ["O", 0.9339, 0.7502, 0.5291], ["O", 0.3714, 0.4931, 0.5633], ["O", 0.0133, 0.9862, 0.4881], ["O", 0.4913, 0.4737, 0.4848], ["Al", 0.2809, 0.3867, 0.5956], ["O", 0.1705, 0.6749, 0.5549], ["O", 0.9574, 0.3932, 0.8643], ["O", 0.6811, 0.7614, 0.5643], ["Al", 0.6934, 0.4696, 0.8119], ["Y", 0.1867, 0.9935, 0.7349], ["O", 0.6577, 0.4085, 0.6491], ["Al", 0.075, 0.3098, 0.8923], ["O", 0.1578, 0.6272, 0.8674], ["Al", 0.3328, 0.518, 0.668], ["O", 0.2576, 0.2563, 0.4834], ["O", 0.135, 0.4276, 0.6143], ["Al", 0.0263, 0.2843, 0.5932], ["O", 0.137, 0.1229, 0.984], ["Al", 0.1155, 0.4105, 0.7363], ["Al", 0.3727, 0.8939, 0.5142], ["O", 0.7055, 0.0423, 0.9628], ["Al", 0.4442, 0.1361, 0.7017], ["O", 0.5525, 0.162, 0.8023], ["Al", 0.5527, 0.8355, 0.5879], ["O", 0.9993, 0.0069, 0.7043], ["O", 0.468, 0.2814, 0.727], ["O", 0.1953, 0.8176, 0.7907], ["O", 0.0313, 0.9994, 0.7951], ["O", 0.7776, 0.238, 0.4844], ["Al", 0.0402, 0.8394, 0.8019], ["O", 0.9692, 0.7777, 0.7555], ["O", 0.493, 0.9646, 0.4844], ["Y", 0.9225, 0.1949, 0.6781], ["O", 0.2699, 0.8093, 0.4823], ["Y", 0.6358, 0.1143, 0.5212], ["Y", 0.9182, 0.8575, 0.6651], ["Y", 0.9064, 0.3104, 0.7853], ["Al", 0.5065, 0.4174, 0.536], ["O", 0.7253, 0.3167, 0.8222], ["O", 0.5515, 0.7363, 0.8653], ["Al", 0.2469, 0.5429, 0.9025], ["O", 0.3113, 0.9723, 0.9613], ["O", 0.8682, 0.1417, 0.8267], ["O", 0.041, 0.3629, 0.5443], ["O", 0.2442, 0.5671, 0.9568], ["Y", 0.7676, 0.3709, 0.9024], ["Al", 0.6366, 0.102, 0.6215], ["O", 0.2979, 0.0944, 0.6853], ["O", 0.1318, 0.2754, 0.7661], ["Al", 0.729, 0.3507, 0.6015]]}, "definitions": "The barrier for holes is the channel's valence edge less the insulator's, and that for electrons is the insulator's conduction edge less the channel's. By our own rule, the glass's valence edge passes over one filled level for every 20 anions, which in oxides usually puts it 0.2 to 0.7 eV under the highest, and with nitrogen can put it further. Its conduction edge passes over up to as many empty levels that are spread over fewer than ten atoms.", "run_times": ["r²SCAN and HSE06 on the channel's crystal in our DFT code (8 atoms): 26 s on 16 vCPUs (Intel Xeon).", "melt, quench and vibrations of the glass with PET-MAD, 6 runs (110 atoms): 780 to 2,327 s each on 4 vCPUs (AMD EPYC, Intel Xeon).", "r²SCAN relaxation of the glass in our DFT code, 6 runs (110 atoms): 88 to 298 s each on 16 vCPUs (AMD EPYC, Intel Xeon).", "levels of the glass in our DFT code, once with HSE06 and twice with dielectric-dependent PBE0, 6 runs (110 atoms): 151 to 569 s each on 16 vCPUs (AMD EPYC).", "melt and quench of the insulator on the channel with PET-MAD, 10 runs (229 atoms): 846 to 1,497 s each on 16 vCPUs (AMD EPYC, Intel Xeon).", "r²SCAN relaxation of the stack in our DFT code, 10 runs (229 atoms): 102 to 532 s each on 16 vCPUs (AMD EPYC, Intel Xeon)."]}